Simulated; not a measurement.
{"formula": "CuInCr4Se8", "space_group": "F-43m", "property": "magnetic ordering temperature, exchange couplings and magnons", "method": {"name": "r²SCAN fit to collinear orders' energies, with a classical Monte Carlo", "program": "The DFT code and UppASD 6.0.2", "known_error": "On insulators in our tests, it came within a quarter of the measured ordering temperature for 8 of 17, and was mostly too high."}, "notes": ["The couplings are from the energies of collinear orders, with the relaxed crystal held. 9 runs were made, in cells of up to 28 atoms. The k-meshes have 32 to 64 points.", "The Curie–Weiss temperature is much rougher than an ordering temperature, and can have the wrong sign where couplings compete.", "With the same couplings, quantum spins S would have mean-field and Curie–Weiss temperatures (S + 1)/S times as large as these classical ones.", "For Cr, Mn, Fe and Ni, r²SCAN's couplings are about 1.2 to 2.2 times too strong (judging by Alaei et al., arXiv:2504.15764). Classical spins order too low, which partly hides that in the temperature.", "The remaining notes are on the crystal's structure and ground state.", "r²SCAN can choose the wrong magnetic order, or give one to a crystal that really has none."], "caution": "Some of these results are doubtful; see the notes after them.", "values": {"curie_temperature_K": null}, "structure": {"cell": {"a": 10.636}, "sites": [["Cu", "4a", 0, 0, 0], ["In", "4c", 0.25, 0.25, 0.25], ["Cr", "16e", 0.6294, 0.6294, 0.6294], ["Se", "16e", 0.3892, 0.3892, 0.3892], ["Se", "16e", 0.8667, 0.8667, 0.8667]], "relaxed_in": "r²SCAN", "starting_structure": "a calculated one from the Materials Project"}, "ground_state": {"method": "r²SCAN", "program": "dft", "energy_above_hull_meV_per_atom": 0, "magnetic_order": "ferromagnetic"}, "notes_on_the_results": {"notes": ["The fit is too poor for any of the figures below to be given as a value. Such a misfit comes from couplings of more than two spins, from orbitals that are filled differently in different orders, or from longer couplings than could be fitted.", "They are fitted to E = −Σ J e·e over pairs of unit vectors, so a positive J favours parallel spins. There are 3 couplings, out to 6.5 Å, which take in those of longer bonds. Of the couplings, 1 is too small to tell from none, and taken as none. The fit misses the energies by 3.3 meV per spin, where those energies span 46 meV per spin. The spins are Cr 3.0 μB, by the orders' net moments.", "The chief couplings in meV, each with the first atom's number of such neighbours: Cr–Cr +12.2 (3 at 3.63 Å), +8.4 (3 at 3.89 Å).", "All of one atom's couplings add up to: Cr +61.8 meV.", "In the model this order is stable against every small turn, so no spiral, canting or other order lies lower.", "In a classical Monte Carlo (UppASD) it orders at 154 K, against 239 K in mean field. The Curie–Weiss temperature is +239 K.", "Magnons, by UppASD's linear spin-wave theory without anisotropy: their band is 55 meV wide, and the stiffness D of ħω = Dq² is 94 meV Å². That is an exchange stiffness A of 1.5 pJ/m.", "The remaining notes are on the crystal's structure and ground state.", "The gap depends on the magnetic order: on the k-points of the final runs in r²SCAN, an order with opposed spins at +7.5 meV per Cr has a gap about 0.6 eV wider than the given order's.", "Calculated moments can open a gap as narrow as this crystal's in one that is really a metal, as r²SCAN's do in TaSe₂, though a real gap may also be wider."]}, "run_times": {"this_property": ["r²SCAN single point, 2 runs (14 atoms, 4×4×4 k-mesh, spin-polarised): 38 to 91 s each on 4 vCPUs (AMD EPYC).", "r²SCAN single point, 7 runs (28 atoms, spin-polarised): from 32 s (32 k-points) to 1.9 min (36 k-points) on 16 vCPUs (AMD EPYC), summing to 6.6 min.", "UppASD, classical Heisenberg Monte Carlo temperature scan with the model's ground state and spin waves (4 spins and 12 couplings per cell, supercells of some thousands of spins): 22 s on 16 vCPUs (AMD EPYC).", "Together these used 2.0 vCPU-hours."]}}